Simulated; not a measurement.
{"formula": "Sb2Te2Se", "space_group": "R-3m", "property": "point defect", "of": {"defect": "Sn on Sb's site"}, "method": {"name": "r²SCAN+rVV10 supercell at one k-point, searched from several starting structures in PBEsol, corrected for its size, and set against HSE06's band edges", "program": "VASP 6.6.1, with our DFT code for the band edges and the permittivity, and pydefect 0.10.1 for the correction", "known_error": "Twenty donors' levels were 0.15 eV from measured ones on average, but the seven deeper than 0.1 eV were 0.4 off and the worst 1.4; formation energies were 0.5 eV off for Schottky and Frenkel pairs, nearly all in halides, and a like calculation of neutral oxygen vacancies was 0.8 eV off."}, "notes": ["Only the nearest neighbours are listed, so longer bonds may be left out.", "The remaining notes are on the crystal's structure and ground state.", "The ground state's two gaps alone don't show whether spin–orbit coupling has inverted the bands.", "Without spin–orbit coupling, a narrow gap in r²SCAN+rVV10 of a compound of Sb, Te, Hg or Tl can be too wide as well as too narrow.", "With spin–orbit coupling a gap in r²SCAN+rVV10 is usually too narrow, unless the bands are inverted, so it needn't be nearer the real one than the gap without."], "caution": "Some of these results are doubtful; see the notes after them.", "structure": {"cell": {"a": 4.199, "c": 30.499}, "sites": [["Sb", "6c", 0, 0, 0.3919], ["Te", "6c", 0, 0, 0.218], ["Se", "3a", 0, 0, 0]], "relaxed_in": "r²SCAN+rVV10", "starting_structure": "a measured one from the Crystallography Open Database"}, "values": {"host_band_gap_eV": 0.35, "stable_charges": [0, -1], "transition_levels": [{"charges": "0/-1", "above_valence_band_eV": 0.0, "below_conduction_band_eV": 0.34, "kind": "shallow acceptor"}], "formation_energy_with_fermi_level_at_valence_band_top_eV": {"0": 0.11, "-1": 0.11}, "formation_energy_with_fermi_level_in_mid_gap_eV": -0.06, "growth_for_these_energies": {"favours_the_defect": "most", "chemical_potentials_from_elements_at_0_K_eV": {"Sn": -0.58, "Sb": -0.27}, "in_equilibrium_with": ["solid SnSe₂ from the Materials Project", "solid SnSe from the Materials Project", "solid SnSb₆Te₁₀ (structure by analogy)"]}}, "ground_state": {"method": "r²SCAN+rVV10", "program": "our DFT code", "energy_above_hull_meV_per_atom": 0, "magnetic_order": "none"}, "notes_on_the_results": {"notes": ["Charges from +1 to −1 were calculated, in a supercell of 50 atoms whose images lie 11.1 Å apart. There, at one mean-value k-point, away from Γ, VASP relaxed six defect structures with PBEsol, and then, with r²SCAN+rVV10, the best at each charge that the defect held. A relaxation stops, often at its first step in the second functional, once it is predicted to gain under 4 meV more in the first or 8 meV in the second, and that gain is counted. One that runs out of steps may have up to 50 meV left. The size correction (after Kumagai and Oba) uses a static permittivity of 20 to 151 by axis, from our DFT code's perturbation theory with r²SCAN. That functional gives this crystal a direct gap of only 0.21 eV, so the permittivity is a rough one, from a coarse k-mesh that avoids the points of high symmetry.", "Aligned by the mean electrostatic potential, HSE06's valence-band top lies 0.12 eV below r²SCAN+rVV10's, and its conduction-band bottom 0.06 eV above r²SCAN+rVV10's, whose gap is 0.16 eV with the supercell's settings. These values leave out spin–orbit coupling, which narrows the ground state's gap by 0.11 eV. Unless it is said below, a deep level stays put while those edges move, so its depth changes by that edge's shift.", "The level (0/−1) is shallow: no deeper state of its hole was found by a search that began in PBEsol, and a hydrogen-like model with a calculated band mass of 0.15 free-electron masses binds it by under 0.01 eV.", "At a charge of −1, it has 3 Se at 3.04 Å and 3 Te at 3.05 Å, where Sb had 3 Te at 2.98 Å and 3 Se at 3.01 Å.", "With the Fermi level at the valence-band top, the formation energy is 0.50 eV at a charge of +1. By these runs that charge is never stable, and in a larger cell the defect may not keep it.", "With the Fermi level less than 0.23 eV below the conduction-band bottom its energy is below zero, so it would form until it had pushed the Fermi level back.", "The remaining notes are on the crystal's structure and ground state.", "Learned potentials relaxed some other structures of this formula and put them higher, and DFT didn't calculate them, so one may still be lower."]}, "run_times": {"this_property": ["Our DFT code, r²SCAN single point, 2 runs (5 atoms): 6 s (100 k-points) and 8 s (338 k-points) on 4 vCPUs (AMD EPYC).", "Our DFT code, r²SCAN single point with band energies, 4 runs (5 atoms): from 3 s (121 k-points, bands at 4 k-points) to 10 s (169 k-points, bands at 88 k-points) on 4 vCPUs (AMD EPYC), summing to 22 s.", "Our DFT code, HSE06 single point with band energies, 4 runs (5 atoms, 100 k-points): from 37 s (bands at 3 k-points) to 56 s (bands at 4 k-points) on 16 vCPUs (AMD EPYC), summing to 3.1 min.", "Our DFT code, r²SCAN DFPT permittivity and Born charges with their ground state (5 atoms, 64 k-points): 3.5 min on 4 vCPUs (AMD EPYC).", "Our DFT code, r²SCAN DFPT Γ-point phonons with their ground state (5 atoms, 64 k-points): 4.2 min on 4 vCPUs (AMD EPYC).", "pydefect, finite-size charge corrections, 6 runs: 2 to 3 s each on 4 vCPUs (AMD EPYC), summing to 16 s.", "Its runs, timed or not, include those on the perfect crystal, and any on an element, but not those behind its hull of competing phases."]}}